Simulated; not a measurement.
{"formula": "B", "space_group": "Pnnm", "property": "Bader charges", "method": {"name": "r²SCAN, with Bader's analysis of the density", "program": "our DFT code", "known_error": "In our tests on over 100 crystals, our DFT code's and VASP's mean charges of an element differed by 0.01 e in the median, and by about 0.3 e at most, in perchlorates, where our DFT code's match a calculation with all the electrons."}, "notes": ["Sites are numbered by element in the order of the structure's list, and are given only where an element's atoms differ by 0.05 e or more.", "A Bader charge is not an oxidation state: in a salt it's usually smaller, and in an alloy it also counts how the atoms share the space.", "Our own script averages the atoms' charges, and gives any maximum of the density on a bond between two like atoms of a non-metal or metalloid to those atoms.", "The remaining notes are on the crystal's structure and ground state.", "A real form can lie above another if it is made at high pressure or temperature. DFT can also misrank two forms, as r²SCAN puts rutile above anatase, and hcp Co above bcc.", "The gap in r²SCAN is typically 20 to 30% too narrow, by our tests."], "caution": "The crystal's structure or ground state is in some doubt; see the notes after the results.", "structure": {"cell": {"a": 5.031, "b": 5.6, "c": 6.935}, "sites": [["B", "4g", 0.1479, 0.2292, 0], ["B", "4g", 0.3302, 0.9807, 0], ["B", "4g", 0.3357, 0.4924, 0], ["B", "8h", 0.1531, 0.4072, 0.2081], ["B", "8h", 0.1606, 0.7192, 0.1253]], "relaxed_in": "r²SCAN", "starting_structure": "a calculated one from the Materials Project"}, "values": {"mean_charges_e": {"B": 0.0}, "charges_of_unlike_sites_e": {"B1": 0.08, "B2": 0.3, "B3": 0.05, "B4": 0.0, "B5": -0.21}, "mean_basin_volumes_Å3": {"B": 7.0}}, "ground_state": {"method": "r²SCAN", "program": "our DFT code", "energy_above_hull_meV_per_atom": 29, "magnetic_order": "none"}, "notes_on_the_results": {"notes": ["The remaining notes are on the crystal's structure and ground state.", "Another structure of this formula, a measured one (COD 9017847) in space group R-3m, lies 29 meV per atom below the crystal."]}, "run_times": {"this_property": ["Our DFT code, r²SCAN single point with Bader charges (28 atoms, 200 k-points): 14 s on 16 vCPUs (AMD EPYC)."]}}